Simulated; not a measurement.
{"step": "Ni(CH2CHCH2)(Cp)* → Ni(CH2CHCH)(Cp)* + H*", "abbreviations": {"Cp": "cyclopentadienyl, C5H5"}, "face": "NiSi₂(111)", "about": "Part of a network of reactions for the thermal atomic layer deposition of NiSi2 on itself. The slab was cut from the crystal at rev-vdW-DF2's lattice (a = 5.437 Å), and is 10.9 Å thick, with its lowest 50% of atoms held and Si outermost. In rev-vdW-DF2 it had the lowest surface energy of 18 endings of 9 low-index faces that aren't polar, each in its smallest cell, at chemical potentials midway between those of the film's equilibria with its two neighbouring solids. In rev-vdW-DF2's tests of this slab with Cl, CO and an adatom, a finer k-mesh than the energies' moved an energy of adsorption by up to 0.02 eV (2.5%), a wider cell (where the site was the same) by 0.009 eV (1.1%), and more held layers by 0.01 eV (1.2%), where the percentages are of those energies' mean size.", "method": "Plane-wave PAW DFT in our DFT code. rev-vdW-DF2 made the structures and vibrations, from starts that learned potentials proposed, and r²SCAN+rVV10, optB88-vdW and RPBE are single points on those structures. optB88-vdW is close kin to rev-vdW-DF2, so their agreement shows little, and RPBE has no dispersion, so it binds large fragments too weakly. A star marks what is adsorbed. Each fragment is alone in its cell on a clean face, where a film that grows is crowded and rough. Energies are electronic, with no zero-point energy unless they say so. The slab is Ni36Si72, with its lowest 54 atoms held, in a cell of 1.15 nm² by 30 Å, with a dipole correction. Its k-mesh is 2×2 shifted for structures and 3×3 shifted for energies, which are extrapolated from a Gaussian smearing of 0.2 eV. Each energy had a search for lower electronic states. rev-vdW-DF2's also tested for a magnet, and the other methods have spin only where it found one. Wavenumbers are with the slab held still, so by the reduced mass the stretch of a bond to one of its atoms is too low, by up to about half where that atom is much the lighter. Reactants and products are each at their lowest found, and apart, from runs that aren't among those timed here. For a metal complex that any cycle doses, a whole silane, H2, O2, O3 and N2O, that is only among the forms in which it lands from the gas. Free molecules and solids were relaxed in rev-vdW-DF2 too, in cells and meshes of their own, and each method has one cutoff for them and the slab. Atoms count as bonded within 1.22 times the sum of their covalent radii plus 0.1 Å, and hollows of different stacking aren't told apart.", "search": "The learned potential PET-MAD began 18 scans and 40 guesses with the bonds half made, and refined the lowest, which it also tried at 24 other places. Another learned potential climbed from 32 copies of the lowest tops. DFT tried 4 of the lowest paths, and a lower one may exist. Moves between sites and conformers are taken to be faster than the step. One calculator jumped between all these structures, which is the likely cause of any warning on its trajectory's energy.", "known_errors": ["Against 15 barriers of small molecules on Ru, Rh, Ir and NiAl, derived from measurements (three are those of functionals that match molecular beams, one of them RPBE), the mean absolute error was 0.41 eV (46% of the mean size) in rev-vdW-DF2, 0.50 (55%) in r²SCAN+rVV10, 0.35 (39%) in optB88-vdW and 0.16 (18%) in RPBE. On average rev-vdW-DF2 put the 7 from the gas 0.56 eV (77%) too low, the 5 splittings on the surface 0.29 eV (31%) too low and the 3 recombinations 0.28 eV (22%) too high. In rev-vdW-DF2, 29 differences between them of over 0.2 eV (0.87 on average) were 58% off, and 86% had the right sign. So rev-vdW-DF2 missed our pass mark (0.2 eV and 25%, with differences under 50% off and 85% right in sign). RPBE met it. Trends between faces are barely tested. No measured case had a halogen, a precursor or a large ligand, or was on Mo or a silicide.", "In all 26 whole reactions that were checked against tabulated enthalpies (of metal halides, carbonyls and RuO₄), all four methods put the way from the gaseous precursor to the film too far uphill, by a mean 1.6 to 1.9 eV a molecule (47% to 57% of the mean size). Their spread doesn't show this error, and how it's shared among the steps is unknown.", "A random 162 steps were searched again on PET-MAD alone, about three times as hard and from another seed. In rev-vdW-DF2 its top was over 0.1 eV lower (about 14% of a typical barrier) in 24, and that much higher in 11. Only 10 of the lower ones were converged saddles that lead to the products, and those were at most 0.5 eV lower.", "As a test of the program alone, VASP made r²SCAN+rVV10 single points on the same structures for 1099 steps of smaller fragments without spin. Its barriers differed from our DFT code's by a mean 0.004 eV (0.6% of their mean size), and by at most 0.03."], "outcome": "The top is a saddle that was converged on DFT's forces, with a negative curvature along its mode. DFT relaxations from its two sides gave the structures before and after it. Those could stop at 0.05 eV/Å, so either may be a shelf and no true minimum.", "top_above_the_reactants_eV": {"rev-vdW-DF2": 1.29, "r²SCAN+rVV10": 1.35, "optB88-vdW": 1.36, "RPBE": 1.41, "range": "0.12 eV, 9% of their mean size (0.07 eV without RPBE)"}, "top_above_the_free_molecule_eV": {"rev-vdW-DF2": -0.43, "r²SCAN+rVV10": -0.59, "optB88-vdW": -0.48, "RPBE": 0.96, "range": "1.55 eV, 252% of their mean size (0.16 eV without RPBE)", "signs": "differ, but only by RPBE's"}, "reaction_energy_eV": {"rev-vdW-DF2": -0.43, "r²SCAN+rVV10": -0.58, "optB88-vdW": -0.44, "RPBE": -0.18, "range": "0.40 eV, 98% of their mean size (0.15 eV without RPBE)", "signs": "agree"}, "rates": {"about": "By transition-state theory, at kT/h over the highest in free energy of the top and the two sides, with no tunnelling, diffusion or count of equivalent paths. Where two fragments meet, a constant is per site, and is to be multiplied by both coverages. The adsorbate's atoms vibrate harmonically on a rigid slab, with imaginary modes and those under 50 cm⁻¹ raised to that, which understates the entropy of what is loosely bound.", "°C": [200, 300, 400], "forward": {"rev-vdW-DF2_zero_point_change_to_the_top_eV": -0.17, "rev-vdW-DF2_prefactor_over_the_top_at_300_°C_per_s": "4.7e+12", "log10_rate_constant_per_s": {"rev-vdW-DF2": [0.6, 2.8, 4.3], "r²SCAN+rVV10": [0.0, 2.3, 3.8], "optB88-vdW": [-0.1, 2.1, 3.8], "RPBE": [-0.7, 1.7, 3.4], "range": [1.3, 1.1, 0.9], "range_without_RPBE": [0.7, 0.7, 0.5]}}, "backward": {"rev-vdW-DF2_zero_point_change_to_the_top_eV": -0.03, "rev-vdW-DF2_prefactor_over_the_top_at_300_°C_per_s": "2.7e+13", "log10_rate_constant_per_s": {"rev-vdW-DF2": [-4.7, -1.5, 0.8], "r²SCAN+rVV10": [-6.9, -3.3, -0.8], "optB88-vdW": [-5.5, -2.2, 0.2], "RPBE": [-3.3, -0.3, 1.7], "range": [3.6, 3.0, 2.5], "range_without_RPBE": [2.2, 1.8, 1.6]}}, "from_the_gas": {"about": "Of an ideal gas that is trapped at every collision, and then either leaves or takes this step, on 15 sites a nm².", "collisions_per_site_and_s_at_10_Pa": [6300.0, 5700.0, 5300.0], "log10_chance_per_collision": {"rev-vdW-DF2": [-0.3, -0.9, -1.4], "r²SCAN+rVV10": [0.0, -0.1, -0.4], "optB88-vdW": [-0.1, -0.6, -1.1], "RPBE": [-14.8, -13.1, -11.8], "range": [14.8, 13.0, 11.4], "range_without_RPBE": [0.3, 0.8, 1.0]}}}, "in_rev-vdW-DF2": {"apart": {"Ni(CH2CHCH2)(Cp)*": "Ni to 1 Si; C to 1 Si", "Ni(CH2CHCH)(Cp)*": "Ni to 1 Ni and 2 Si; C to 1 Si (×3)", "H*": "H to 1 Si"}, "along_the_path": {"before": {"eV_against_the_top_on_the_structures_mesh": -1.29, "parting_C7–H9_Å": 1.11, "bonded": "Ni to 1 Si; C to 1 Si"}, "top": {"eV_against_the_top_on_the_structures_mesh": 0.0, "parting_C7–H9_Å": 1.64, "bonded": "Ni to 1 Si; C to 1 Ni and 1 Si; H to 1 Ni and 1 Si"}, "after": {"eV_against_the_top_on_the_structures_mesh": -0.93, "parting_C7–H9_Å": 2.88, "bonded": "Ni to 1 Si; C to 1 Ni and 1 Si; H to 1 Si"}}, "at_the_top": {"bonds_to_the_slab_Å": {"Ni1–Si(s)": [2.29], "C7–Si(s)": [1.87], "C7–Ni(s)": [2.28], "H9–Ni(s)": [1.7], "H9–Si(s)": [1.72]}, "own_bonds_Å": {"Ni1–C2": 1.97, "Ni1–C5": 2.07, "C2–C5": 1.41, "C5–C7": 1.47, "Ni1–C10": 2.15, "Ni1–C12": 2.09, "C10–C12": 1.42, "Ni1–C14": 2.11, "C12–C14": 1.45, "Ni1–C16": 2.17, "C14–C16": 1.41, "Ni1–C18": 2.17, "C10–C18": 1.43, "C16–C18": 1.43}, "bader_charge_e": -1.02, "bader_charges_e": {"Ni1": 0.36, "C2": -0.13, "C5": -0.07, "C7": -0.8, "C10": -0.09, "C12": -0.12, "C14": -0.11, "C16": -0.08, "C18": -0.1}, "work_function_eV": {"clean": 4.74, "with_it": 3.99}, "d_band_centre_of_the_bonded_atoms_when_clean_eV": -2.67, "largest_move_of_a_slab_atom_Å": 0.23, "wavenumbers_cm-1": "764i 38 52 75 106 116 146 167 226 248 271 283 345 415 463 502 564 569 586 681 721 772 778 814 818 822 866 877 881 897 924 969 978 1007 1037 1040 1053 1114 1215 1234 1241 1252 1332 1335 1366 1400 1425 1456 2951 2980 3014 3083 3116 3120 3125 3146 3151", "structure_Å": "Ni1 0.00 0.00 2.49; C2 -1.56 -1.19 2.58; H3 -1.50 -1.73 3.53; H4 -1.68 -1.84 1.71; C5 -2.07 0.12 2.55; H6 -2.26 0.61 3.52; C7 -2.79 0.76 1.44; H8 -3.38 1.63 1.76; H9 -1.82 1.97 0.90; C10 0.73 1.43 3.92; H11 0.28 2.40 4.11; C12 1.70 1.14 2.93; H13 2.15 1.85 2.24; C14 2.03 -0.27 3.02; H15 2.75 -0.79 2.40; C16 1.25 -0.83 4.06; H17 1.24 -1.88 4.35; C18 0.43 0.21 4.60; H19 -0.31 0.08 5.39; Si(s) 0.24 -0.04 0.21; Ni(s) -1.75 1.11 -0.56; Si(s) -3.73 -0.05 0.04; Si(s) -1.69 3.48 0.08"}}, "run_times": ["a search for a fragment's poses with the learned potential PET-MAD (127 atoms): 819 s on 16 vCPUs (AMD EPYC).", "a search for a step's saddles with the learned potential PET-MAD (127 atoms): 2,394 s on 16 vCPUs (AMD EPYC).", "rev-vdW-DF2 search for a saddle and its ends in our DFT code, with the learned potential PET-MAD choosing the steps, 2 runs (127 atoms): 618 to 1,696 s each on 16 vCPUs (AMD EPYC).", "rev-vdW-DF2 relaxation of a slab in our DFT code (108 atoms): 33 s on 16 vCPUs (AMD EPYC).", "rev-vdW-DF2 single point on a slab in our DFT code, with a search for lower electronic states, 3 runs (108 to 127 atoms): 26 to 409 s each on 16 vCPUs (AMD EPYC).", "r²SCAN+rVV10 single point on a slab in our DFT code, with a search for lower electronic states, 2 runs (108 to 127 atoms): 154 to 349 s each on 16 vCPUs (AMD EPYC, Intel Xeon).", "optB88-vdW single point on a slab in our DFT code, with a search for lower electronic states, 2 runs (108 to 127 atoms): 47 to 98 s each on 16 vCPUs (AMD EPYC, Intel Xeon).", "RPBE single point on a slab in our DFT code, with a search for lower electronic states, 2 runs (108 to 127 atoms): 34 to 59 s each on 16 vCPUs (AMD EPYC).", "searches for saddles and their ends with a learned potential, and not DFT (127 atoms): 26 s on one shared H100.", "rev-vdW-DF2 force constants of an adsorbate by finite differences in our DFT code, 4 runs (127 atoms): 401 to 789 s each on 16 vCPUs (AMD EPYC)."]}